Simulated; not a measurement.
{"formula": "Li2PdSb", "space_group": "F-43m", "property": "Mössbauer parameters", "of": {"nucleus": "121Sb"}, "method": {"name": "r²SCAN", "program": "dft", "known_error": "In our tests its isomer shifts missed 16 measured ones by 0.5 mm/s on average, and its quadrupole couplings missed 83 measured ones of various elements, three of them Sb's, by 10% in the median."}, "notes": ["The parameters are for atoms at rest. Velocities are for the γ ray of 37.13 keV.", "The isomer shift is against InSb, from the density at the nucleus by a straight line that is fitted to the measured shifts of 16 sites. In our tests that line put InSb itself at +0.47 mm/s, and not at zero. How well it ranks similar crystals hasn't been tested.", "The values leave out spin–orbit coupling."], "values": {"sites": {"Sb": {"isomer_shift_mm_per_s": 1.77, "quadrupole_coupling_mm_per_s": 0}}}, "structure": {"cell": {"a": 6.343}, "sites": [["Li", "4a", 0, 0, 0], ["Li", "4c", 0.25, 0.25, 0.25], ["Pd", "4b", 0.5, 0.5, 0.5], ["Sb", "4d", 0.75, 0.75, 0.75]], "relaxed_in": "r²SCAN", "starting_structure": "a calculated one from the Materials Project"}, "ground_state": {"method": "r²SCAN", "program": "dft", "energy_above_hull_meV_per_atom": 0, "magnetic_order": "none"}, "notes_on_the_results": {"notes": ["By Löwdin's projections, Sb's valence shell holds 1.59 s and 4.17 p electrons. These counts move charge from anions to cations, so they compare only between sites with like neighbours, and to about 0.03 electron. In a few test crystals an s electron was worth about −19 mm/s of shift, and a p electron +1."]}, "run_times": {"this_property": ["r²SCAN single point with electric field gradients, 2 runs (4 atoms): 10 s (18×18×18 k-mesh) and 21 s (25×25×25 k-mesh) on 4 vCPUs (AMD EPYC).", "r²SCAN single point (4 atoms, 15×15×15 k-mesh): 8 s on 4 vCPUs (AMD EPYC).", "Together these used 2.6 vCPU-minutes."]}}